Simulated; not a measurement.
{"formula": "CaTe", "space_group": "Fm-3m", "property": "relaxed structure and ground state", "method": {"name": "vdW-DF2", "program": "VASP 6.6.1", "in_general": "The crystal is relaxed with density functional theory in VASP, a plane-wave PAW code, using vdW-DF2, a nonlocal van der Waals functional, with spin. DFT starts from a learned potential's guess (PET-MAD or PET-OMat) where that lies near the starting structure, and from the starting structure too where the guess goes far. A few collinear magnetic orders are tried wherever a moment survives, and the relaxation keeps the starting symmetry unless such an order lowers it. All this is at 0 K, for perfectly ordered crystals, without zero-point energy, spin–orbit coupling or a Hubbard U. VASP gives the energies, forces and stresses, and our own optimiser moves the atoms and the cell, with the stress corrected for the finite cutoff.", "caveats": ["Spin–orbit coupling, which is left out, may narrow this gap. In our tests on 257 tellurides, pooled over methods from PBE and r²SCAN to hybrids and G₀W₀, it took 0.2 eV off the gap in the median, and up to 0.6."]}, "values": {"volume_Å3_per_atom": 34.5, "density_g_per_cm3": 4.04, "formation_energy_eV_per_atom": -1.761, "band_gap_eV": 1.75, "least_direct_gap_eV": 2.71, "magnetic_order": "none"}, "structure": {"cell": {"a": 6.511}, "sites": [["Ca", "4a", 0, 0, 0], ["Te", "4b", 0.5, 0.5, 0.5]], "relaxed_in": "vdW-DF2", "starting_structure": "a measured one from the Crystallography Open Database", "before_relaxation": {"space_group": "Fm-3m", "cell": {"a": 6.345}, "sites": [["Ca", "4a", 0, 0, 0], ["Te", "4b", 0.5, 0.5, 0.5]]}}, "measured": ["Measured at an unlisted temperature: a = 6.345 Å (Wyckoff, Crystal Structures, volume 1, 1963; COD 9008608). The relaxed volume is 8.1% larger."], "notes_on_the_results": {"notes": ["Relaxed CaTe: space group Fm-3m, 2 atoms in the primitive cell, 34.50 Å³ per atom, 4.04 g/cm³", "Neighbours: Ca has 6 Te at 3.26 Å [CaTe₆ octahedron]. Te has 6 Ca at 3.26 Å.", "Formation energy: −1.761 eV per atom, from fcc Ca (space group Fm-3m) and trigonal Te (space group P3_121).", "Magnetism: no moments survive from a start with parallel spins.", "Band gap (vdW-DF2): 1.75 eV, indirect, from Γ to X. The least direct gap is 2.71 eV, at X. Spin–orbit coupling, which is left out, may narrow this gap. In our tests on 257 tellurides, pooled over methods from PBE and r²SCAN to hybrids and G₀W₀, it took 0.2 eV off the gap in the median, and up to 0.6."]}, "run_times": {"this_calculation": ["VASP, vdW-DF2 single point, 2 runs (2 atoms): 11 s (4×4×4 k-mesh, spin-polarised, light settings) and 19 s (7×7×7 k-mesh) on 16 vCPUs (AMD EPYC).", "The learned potential PET-OMat, finite-difference Hessian to precondition DFT's relaxation (2 atoms): 9 s on 4 vCPUs (AMD EPYC).", "VASP, vdW-DF2 relaxation (2 atoms, 4×4×4 k-mesh, 3 steps): 31 s on 16 vCPUs (Intel Xeon).", "VASP, vdW-DF2 single point with band energies (2 atoms, 5×5×5 k-mesh, bands at 91 k-points): 27 s on 16 vCPUs (AMD EPYC).", "Together these used 24 vCPU-minutes."]}}